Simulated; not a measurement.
{"material": "perovskite LaLuO₃, as a (001) film at +1% biaxial strain", "wanted": "its permittivity, soft modes and gap, as a capacitor's dielectric", "series": ["perovskite LaMO₃, as a (001) film at +1% biaxial strain: M changes", "perovskite LaLuO₃, as a (001) film under biaxial strain: the strain changes"], "method": "Plane-wave PAW DFT in VASP 6.6.1 (a patched build, r10), at 0 K and without spin, in a neutral periodic cell, La₄Lu₄O₁₂. It has a cutoff of 600 eV, mostly the GW potentials, a correction for Pulay stress, and 16 k-points, moved a quarter of a step off Γ. The 4f shell of Lu is held in the core. The learned potential PET-MAD searched for distortions from 34 shaken starts, in 2 orientations, and PBEsol relaxed its lowest minimum. Each functional relaxed the atoms and the lattice itself, and went on downhill wherever a vibration at Γ was unstable, alone or with a strain, whose stiffness was taken from the learned potential. So only distortions with this cell's period were tried. The film is a bulk cell with no surfaces, which can stretch and shear out of its plane. Its strain is counted from the stress-free cell's lattice in the same functional, made cubic at its own volume, and is positive in tension. Force constants are by central differences: along all 57 directions in PBEsol, and along the soft and polar ones (11 in r²SCAN+rVV10 and 11 in the LDA) in the others, with PBEsol's between the rest. Optical permittivities and Born charges are by perturbation theory, which VASP doesn't have for meta-GGAs. So each permittivity that is labelled r²SCAN+rVV10 has that functional's structure and forces, but PBEsol's optical part and Born charges on that structure. For fields of 1 MV/cm, the atoms are relaxed at fixed strain under the field's forces on their zero-field Born charges, with the symmetry that the field leaves. Gaps are on a finer mesh through Γ. A hybrid's is for the r²SCAN+rVV10 structure, as PBEsol's gap there plus the hybrid's change from it on a coarse mesh. The dielectric-dependent hybrid is PBE0 with its share of exact exchange set to 1 over PBEsol's mean optical permittivity there.", "definitions": "Permittivities are relative and at fixed strain, for one domain with classical ions at 0 K, and have no part from moving walls, hopping defects or carriers. a, b and c are the conventional axes of the ideal perovskite structure, as this cell deforms them. Where it shears them, values along a, b and c are along the three perpendicular directions that lie nearest to them. A mean is a third of the trace. A numerical range is for every force constant being 0.1 eV/Å² stiffer or softer, and a permittivity is given as over a value where a direction that carries a dipole is too flat to resolve. The permittivity between two fields is the change in electric displacement over the change in field, each applied to the relaxed cell. An axis's soft mode is the lowest transverse vibration that gives at least a tenth of the ions' permittivity along it, or else the one that gives most. Where several give about a tenth, a slight change in the forces can change which that is. Even with no strain, a film's plane can split equal vibrations, and so their share. A negative frequency is an imaginary one. A polar distortion is one that allows a polarisation which the ions on their ideal sites wouldn't, and may be only a dopant's off-centring. Shifts are from the nearest ideal sites, less the anions' mean shift. Their polarisation has no part from the electrons, and includes that of the atoms that move around a dopant or vacancy, which isn't ferroelectricity. Space groups hold within 0.012 Å, and coordinations are Hoppe's effective ones. A cell's framework is the bonds of the cations on Lu's sites, up to 1.3 times each one's mean length. The cell counts as its phase while it keeps most of the ideal framework's bonds, gains few others, and keeps roughly its shape, so it may be tilted, distorted, or rebuilt around a dopant.", "known_errors": ["Against measurements, where the first method is judged by marks that were set beforehand. In these checks alone, a cell with any polar distortion counts as having a 1/ε of 0, since none of the measured crystals is ferroelectric.", "1/ε of zirconates, hafnates, scandates and like perovskites at room temperature, in r²SCAN+rVV10, PBEsol and the LDA: 22 values are off by a mean 10%, 13% and 11%, or with signs −2.5%, −8% and −2.3% (mark 20%). That passes.", "1/ε between undoped oxides or their axes, in r²SCAN+rVV10, PBEsol and the LDA: 20 changes are off by 23%, 24% and 26% of their mean size (mark 50%); the sign is right in 20, 20 and 20 of 20 (mark 80%). That passes. Scored again afterwards, with each polar cell's own permittivity: 20 changes are off by 24%, 26% and 26% of their mean size; the sign is right in 20, 19 and 20 of 20.", "Anatase's soft mode under strain, with no measurement on strained rutile, in r²SCAN+rVV10, PBEsol and the LDA: 3 changes are off by 113%, 121% and 62% of their mean size (mark 50%); the sign is right in 3, 3 and 3 of 3 (mark 100%). That misses.", "The permittivity in a field has no check against measurements for such oxides.", "Undoped oxides' soft modes at room temperature, in r²SCAN+rVV10, PBEsol and the LDA: 11 values are off by a mean 17%, 27% and 15%, or with signs −14%, −27% and −9% (mark 15%). That misses.", "Lattice constants from rutile to RuO₂, IrO₂ and SnO₂, in r²SCAN+rVV10, PBEsol and the LDA: 6 changes are off by 10%, 17% and 16% of their mean size (mark 20%); the sign is right in 6, 6 and 6 of 6 (mark 100%). That passes.", "Undoped oxides' lattice constants at room temperature, in r²SCAN+rVV10, PBEsol and the LDA: 12 values are off by a mean 0.2%, 0.3% and 1.2%, or with signs −0.2%, −0.3% and −1.2% (mark 0.5%). That passes.", "Undoped oxides' optical permittivity, which for the first method is PBEsol's on its structure, in r²SCAN+rVV10, PBEsol and the LDA: 7 values are off by a mean 15%, 16% and 15%, or with signs 15%, 16% and 15% (mark 10%). That misses.", "Undoped oxides' gaps, mostly optical ones, in HSE06, the dielectric-dependent hybrid, r²SCAN+rVV10, PBEsol and the LDA: 18 values are off by a mean 8%, 6%, 29%, 42% and 40%, or with signs −2.6%, 3.0%, −29%, −42% and −40% (mark 10%); 11 changes are off by 38%, 20%, 38%, 48% and 43% of their mean size (mark 50%); the sign is right in 10, 11, 10, 9 and 10 of 11 (mark 80%). That passes.", "A ferroelectric cell's permittivity is that of one frozen domain. So a dopant or strain that makes it more polar can lower it here, and yet raise it at room temperature, by bringing the Curie point nearer. No such permittivity has a check against measurements.", "A finer k-mesh moved a soft mode's force constant by up to 0.1 eV/Å² in rutile, anatase and SrTiO₃, which is about 3% of a permittivity of 100, and 30% of one of 1,000. Equivalent axes can differ by as much. Four cases were repeated whole on finer meshes, which moved their gaps by under 1%.", "In the first 63 repeats in Quantum ESPRESSO, with other potentials, PBEsol's 1/ε differed by a median 3%. Soft crystals differed more: KTaO₃'s permittivity was about 330 here and 2,500 there, and BaO's 109 and 75.", "The learned potential slightly favours polar forms. Of the first 135 cells that were searched again from another seed, two ended lower, by 1 and 4 meV per formula unit. "], "static_permittivity_normal_to_the_film": {"r²SCAN+rVV10": 26.5, "PBEsol": 27.2, "LDA": 25.8}, "static_permittivity_along_a_b_c": {"r²SCAN+rVV10": [30.4, 34.9, 26.4], "PBEsol": [31.4, 38.2, 27.2], "LDA": [29.4, 35.9, 25.8]}, "mean_static_permittivity": {"r²SCAN+rVV10": 30.6, "PBEsol": 32.3, "LDA": 30.4}, "principal_static_permittivities": {"r²SCAN+rVV10": [25.8, 31.0, 34.9], "PBEsol": [26.5, 32.1, 38.2], "LDA": [25.1, 30.1, 35.9]}, "optical_permittivity_along_a_b_c": {"PBEsol on the r²SCAN+rVV10 structure": [4.71, 4.51, 4.69], "PBEsol": [4.71, 4.49, 4.69], "LDA": [4.73, 4.51, 4.71]}, "normal to the film": {"static_permittivity's_numerical_range": {"r²SCAN+rVV10": [25.9, 27.1], "PBEsol": [26.6, 27.9], "LDA": [25.3, 26.4]}, "permittivity_between_fields_of_±1_MV_per_cm": {"r²SCAN+rVV10": 26.6, "PBEsol": 27.7, "LDA": 26.1}, "polarisation_gained_in_each_field_uC_per_cm2": {"r²SCAN+rVV10": [2.27, 2.27], "PBEsol": [2.36, 2.36], "LDA": [2.22, 2.22]}, "energy_stored_in_each_field_J_per_cm3": {"r²SCAN+rVV10": [1.15, 1.15], "PBEsol": [1.2, 1.2], "LDA": [1.12, 1.12]}}, "soft_mode_along_a_b_c_per_cm": {"r²SCAN+rVV10": [128, 89, 128], "PBEsol": [125, 84, 125], "LDA": [130, 88, 130]}, "its_share_of_the_ions'_permittivity": {"r²SCAN+rVV10": [0.19, 0.35, 0.21], "PBEsol": [0.2, 0.38, 0.22], "LDA": [0.2, 0.38, 0.23]}, "the_cell's_lowest_and_highest_optical_vibration_per_cm": {"PBEsol": [75, 631]}, "gap_eV": {"r²SCAN+rVV10": 5.11, "PBEsol": 4.51, "LDA": 4.44, "HSE06": 6.59, "dielectric-dependent hybrid": 6.98}, "dielectric-dependent_hybrid's_share_of_exact_exchange": 0.216, "space_group": {"r²SCAN+rVV10": "P2_1/m", "PBEsol": "P2_1/m", "LDA": "P2_1/m"}, "a_b_c_A": {"r²SCAN+rVV10": [4.192, 4.192, 4.119], "PBEsol": [4.179, 4.179, 4.106], "LDA": [4.146, 4.146, 4.075]}, "angles_deg": {"r²SCAN+rVV10": [90.0, 88.2, 90.0], "PBEsol": [90.0, 88.2, 90.0], "LDA": [90.0, 88.2, 90.0]}, "volume_per_formula_unit_A3": {"r²SCAN+rVV10": 72.33, "PBEsol": 71.67, "LDA": 69.99}, "mean_polar_shift_of_Lu_along_a_b_c_A": {"r²SCAN+rVV10": [0.0, 0.0, 0.0], "PBEsol": [0.0, 0.0, 0.0], "LDA": [0.0, 0.0, 0.0]}, "mean_angle_at_the_anions_that_join_octahedra_deg": {"r²SCAN+rVV10": 143.0, "PBEsol": 142.2, "LDA": 142.5}, "as_a_film": {"normal_along_a_b_c": [-0.02, 0.0, 1.0], "mean_stress_in_the_plane_GPa": {"r²SCAN+rVV10": 2.6, "PBEsol": 2.5, "LDA": 2.8}, "energy_over_the_stress-free_cell_meV_per_formula_unit": {"r²SCAN+rVV10": 11.4, "PBEsol": 10.8, "LDA": 12.2}}, "what_explains_them_in_r²SCAN+rVV10": {"by_element": {"La": {"mean_bond_A": 2.489, "shortest_bond_A": 2.373, "coordination": 5.7, "largest_shift_A": 0.3, "mean_PBEsol_born_charge_along_a_b_c_e": [4.3, 3.79, 4.28]}, "Lu": {"mean_bond_A": 2.197, "shortest_bond_A": 2.167, "coordination": 6.0, "largest_shift_A": 0.0, "mean_PBEsol_born_charge_along_a_b_c_e": [3.82, 3.79, 3.85]}, "O": {"largest_shift_A": 0.73, "mean_PBEsol_born_charge_along_a_b_c_e": [-2.71, -2.53, -2.71]}}, "framework's_bonds": {"ideal": 24, "lost": 0, "new": 0}, "valence_edge": {"over_the_mean_potential_at_the_oxygen_cores_eV": 121.38, "elements'_shares": {"O": 0.88, "Lu": 0.07, "La": 0.05}}, "conduction_edge": {"over_the_mean_potential_at_the_oxygen_cores_eV": 126.49, "elements'_shares": {"La": 0.72, "Lu": 0.26}}}, "changes": {"from": "perovskite LaLuO₃, as a (001) film at 0% biaxial strain", "1000 over the static permittivity normal to the film": {"r²SCAN+rVV10": 1.3, "PBEsol": 1.6, "LDA": 1.7, "methods_agree_on_the_sign": "yes"}, "1000 over the mean static permittivity": {"r²SCAN+rVV10": -1.7, "PBEsol": -1.3, "LDA": -1.2, "methods_agree_on_the_sign": "yes"}, "the permittivity between fields of ±1 MV/cm normal to the film": {"r²SCAN+rVV10": -1.1, "PBEsol": -0.9, "LDA": -1.1, "methods_agree_on_the_sign": "yes"}, "the gap, in eV": {"r²SCAN+rVV10": -0.01, "PBEsol": 0.0, "LDA": 0.0, "HSE06": 0.0, "dielectric-dependent hybrid": 0.01, "methods_agree_on_the_sign": "too close to tell"}}, "r²SCAN+rVV10_structure": {"cell_A": [[4.318, 0.0, 4.117], [-4.065, 0.0, 4.117], [0.0, -8.383, 0.0]], "fractional_positions": {"La": "0.0472 0.0162 0.5000; 0.9528 0.9838 0.0000; 0.5481 0.4870 0.5000; 0.4519 0.5130 0.0000", "Lu": "0.0000 0.5000 0.7500; 0.0000 0.5000 0.2500; 0.5000 0.0000 0.7500; 0.5000 0.0000 0.2500", "O": "0.9537 0.6158 0.5000; 0.0463 0.3842 0.0000; 0.3018 0.3032 0.6885; 0.4523 0.8837 0.5000; 0.3018 0.3032 0.3115; 0.5477 0.1163 0.0000; 0.1976 0.8040 0.8135; 0.1976 0.8040 0.1865; 0.8024 0.1960 0.6865; 0.6982 0.6968 0.8115; 0.8024 0.1960 0.3135; 0.6982 0.6968 0.1885"}}, "run_times": ["a search with the learned potential PET-MAD, 2 runs (20 atoms): 79 to 116 s each on 16 vCPUs (AMD EPYC).", "PBEsol relaxation in VASP, 4 runs (20 atoms): 156 to 284 s each on 16 vCPUs (AMD EPYC, Intel Xeon).", "PBEsol forces on displaced atoms in VASP, 5 runs (20 atoms): 793 to 1,039 s each on 16 vCPUs (AMD EPYC, Intel Xeon).", "r²SCAN+rVV10 relaxation in VASP, 2 runs (20 atoms): 884 to 957 s each on 16 vCPUs (AMD EPYC).", "PBEsol permittivity and Born charges by perturbation theory in VASP, 3 runs (20 atoms): 703 to 811 s each on 16 vCPUs (AMD EPYC, Intel Xeon).", "r²SCAN+rVV10 forces on displaced atoms in VASP, 5 runs (20 atoms): 738 to 1,142 s each on 16 vCPUs (AMD EPYC, Intel Xeon).", "r²SCAN+rVV10 relaxation under constant forces in VASP (20 atoms): 774 s on 16 vCPUs (Intel Xeon).", "r²SCAN+rVV10 levels on a fine mesh in VASP (20 atoms): 418 s on 16 vCPUs (AMD EPYC).", "PBEsol relaxation under constant forces in VASP (20 atoms): 205 s on 16 vCPUs (Intel Xeon).", "PBEsol levels on a fine mesh in VASP, 3 runs (20 atoms): 144 to 225 s each on 16 vCPUs (AMD EPYC, Intel Xeon).", "LDA relaxation in VASP, 2 runs (20 atoms): 196 to 355 s each on 16 vCPUs (AMD EPYC, Intel Xeon).", "LDA forces on displaced atoms in VASP, 2 runs (20 atoms): 530 to 880 s each on 16 vCPUs (AMD EPYC, Intel Xeon).", "LDA permittivity and Born charges by perturbation theory in VASP (20 atoms): 544 s on 16 vCPUs (AMD EPYC).", "LDA relaxation under constant forces in VASP (20 atoms): 224 s on 16 vCPUs (AMD EPYC).", "LDA levels on a fine mesh in VASP (20 atoms): 149 s on 16 vCPUs (Intel Xeon).", "HSE06 single point in VASP, 2 runs (20 atoms): 531 to 566 s each on 32 vCPUs (AMD EPYC).", "dielectric-dependent hybrid single point in VASP (20 atoms): 402 s on 32 vCPUs (AMD EPYC)."]}